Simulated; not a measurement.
{"formula": "TiSn9O20", "space_group": "C2/m", "property": "lattice thermal conductivity", "of": {"temperature_K": 600}, "method": {"name": "the phonons' Boltzmann equation with three-phonon, four-phonon and isotope scattering, and wave-like tunnelling between branches, on forces from r²SCAN", "program": "The DFT code, phono3py 4.13 and FourPhonon 1.3, with our own scripts for the force constants", "known_error": "In our test of r²SCAN near 300 K on 44 crystals that are bonded in three dimensions, it lay typically 13% above single crystals' measured values and 50% above polycrystals', and one in ten was off by a factor of 2."}, "notes": ["The conductivity is a mean over directions, for the perfect lattice as it is at 0 K, whether or not that survives to this temperature.", "The force constants were fitted to the forces in 70 randomly displaced supercells, with Born charges found by perturbation theory with r²SCAN.", "The strongest bonds set the cubic forces' share, which says little of a loosely held atom.", "The carriers' medians are weighted by the heat that each mode carries, and that of the free path needn't be the product of the other two. These medians follow whichever modes still carry the heat, so more scattering can raise them.", "Branches are counted from the lowest at each wavevector.", "The phonons' mesh has 210 wavevectors, and a listed mode's share of the heat is that of all its equivalent wavevectors together. The modes nearest Γ also stand for the longer waves that the mesh misses, so their shares, and those of the lowest frequencies, depend on the mesh.", "Tunnelling between branches is in the conductivity, and is left out of the shares of the heat and of the medians.", "This cell is nearly made up of copies of a smaller one, whose branches it folds together, so tunnelling's share isn't settled. In our test, on structures that a learned potential relaxed and with its forces, practically pure MgO, Si and AlN in cells of 16 to 64 atoms got 11 to 25% less conductivity than in their own cells, and up to 22% of it counted as tunnelling, against under 1%.", "The crystal is taken as perfectly ordered, and any mixing of its elements on one kind of site, as in a solid solution, would usually lower the conductivity, and greatly if their masses differ widely.", "An element's sites are numbered in the order in which the structure lists them.", "Wavevectors q are in the reciprocal axes of the conventional cell.", "The values leave out spin–orbit coupling.", "The remaining notes are on the crystal's structure and ground state.", "The gap in r²SCAN is typically 20 to 30% too narrow, by our tests."], "values": {"conductivity_W_per_m_K": 11, "conductivity_by_axis_W_per_m_K": {"a": 12, "b": 11, "c": 10}, "principal_conductivities_W_per_m_K": [9.2, 11, 13], "isotopically_pure_conductivity_W_per_m_K": 11, "conductivity_in_100_nm_grains_W_per_m_K": 7.7, "conductivity_by_axis_within_one_100_nm_grain_W_per_m_K": {"a": 8.2, "b": 7.6, "c": 7.1}, "frequency_below_which_heat_is_carried_in_100_nm_grains_cm-1": {"50%": 105, "90%": 244}, "percent_of_heat_by_the_lowest_three_branches_in_100_nm_grains": 46, "lattice_thermal_diffusivity_mm2_per_s": 3.5, "isochoric_heat_capacity_MJ_per_m3_K": 3.19, "heat_carriers": {"median_free_path_nm": 30, "median_speed_km_per_s": 3.7, "median_lifetime_ps": 7.9, "percent_of_heat_capacity_that_carries_half_the_heat": 1.1}, "frequency_below_which_heat_is_carried_cm-1": {"50%": 84, "90%": 204}, "percent_of_heat_by_frequency_cm-1": {"0 to 50": 23, "50 to 100": 39, "100 to 150": 18, "150 to 200": 10, "200 to 250": 4, "250 to 300": 3, "over 300": 4}, "percent_of_heat_by_branch": {"1": 25, "2": 19, "3": 15, "4": 6, "5": 3, "6": 1, "7 to 90": 30}, "modes_that_carry_the_most_heat": [{"branch": 3, "at": "q = (1/3, 0, 0)", "equivalent_wavevectors": 2, "frequency_cm-1": 61, "speed_km_per_s": 7.8, "lifetime_ps": 29, "percent_of_heat": 3.4}, {"branch": 2, "at": "q = (0, 1/7, 0)", "equivalent_wavevectors": 2, "frequency_cm-1": 28, "speed_km_per_s": 3.8, "lifetime_ps": 95, "percent_of_heat": 2.4}, {"branch": 1, "at": "q = (0, 0, 1/5)", "equivalent_wavevectors": 2, "frequency_cm-1": 25, "speed_km_per_s": 3.1, "lifetime_ps": 98, "percent_of_heat": 2.2}, {"branch": 1, "at": "q = (1/3, 0, 0)", "equivalent_wavevectors": 2, "frequency_cm-1": 29, "speed_km_per_s": 3.8, "lifetime_ps": 78, "percent_of_heat": 2.1}, {"branch": 1, "at": "q = (1/3, 1/7, 0)", "equivalent_wavevectors": 4, "frequency_cm-1": 36, "speed_km_per_s": 3.7, "lifetime_ps": 48, "percent_of_heat": 2.1}, {"branch": 3, "at": "q = (1/3, 1/7, 0)", "equivalent_wavevectors": 4, "frequency_cm-1": 78, "speed_km_per_s": 7.2, "lifetime_ps": 12, "percent_of_heat": 2.1}, {"branch": 2, "at": "q = (0, 0, 1/5)", "equivalent_wavevectors": 2, "frequency_cm-1": 38, "speed_km_per_s": 4.5, "lifetime_ps": 38, "percent_of_heat": 1.9}, {"branch": 1, "at": "q = (0, 1/7, 0)", "equivalent_wavevectors": 2, "frequency_cm-1": 17, "speed_km_per_s": 2.4, "lifetime_ps": 170, "percent_of_heat": 1.8}], "heat_capacity_weighted_anharmonic_linewidth_percent_of_frequency": 2.3, "cubic_forces_at_classical_thermal_displacements_percent_of_harmonic": 19, "four_phonon_percent_of_heat_carrying_phonons_scattering": 8, "tunnelling_percent_of_conductivity": null}, "structure": {"cell": {"a": 14.379, "b": 6.705, "c": 7.425, "beta": 92.48}, "sites": [["Ti", "2a", 0, 0, 0], ["Sn", "2c", 0, 0, 0.5], ["Sn", "4i", 0.1976, 0, 0.1988], ["Sn", "4i", 0.1994, 0, 0.7015], ["Sn", "4i", 0.3992, 0, 0.4013], ["Sn", "4i", 0.4012, 0, 0.9022], ["O", "4g", 0, 0.2987, 0], ["O", "4i", 0.0565, 0, 0.2469], ["O", "4i", 0.1329, 0, 0.9428], ["O", "4i", 0.2599, 0, 0.4554], ["O", "4i", 0.338, 0, 0.1451], ["O", "4i", 0.4618, 0, 0.6567], ["O", "8j", 0.1009, 0.1946, 0.5952], ["O", "8j", 0.1999, 0.3056, 0.1976]], "relaxed_in": "r²SCAN", "starting_structure": "a calculated one from the Materials Project"}, "ground_state": {"method": "r²SCAN", "program": "dft", "energy_above_hull_meV_per_atom": 11, "magnetic_order": "none"}, "notes_on_the_results": {"notes": ["The direction of the lowest principal value lies 27° from c.", "The conductivity would be 7% higher without four-phonon scattering, and 1% higher in the relaxation-time approximation.", "Our own correction for the longest sound waves, which phono3py's mesh samples poorly, gives 13% of the conductivity.", "The grains' walls are taken to scatter every phonon. The conductivity in grains includes 1.1 W/(m K) of tunnelling, which was calculated again with the walls' scattering added to the modes' widths. The values by axis within one grain include tunnelling.", "Tunnelling isn't calculated again for the mean values without four-phonon scattering and with one isotope of each element, but is held at 1.1 W/(m K).", "By the fitted force constants, the lowest optical mode at Γ is 94 cm⁻¹, moving the atoms mostly along b, with 92% of its kinetic energy on Sn (38% on Sn3 and 27% on Sn2); and the lowest mode of the waves that double the cell, at q = (0, 0, 1/2), is 59 cm⁻¹, moving the atoms mostly along b, with 84% of its kinetic energy on Sn (30% on Sn4 and 23% on Sn3) and 16% on O. A mode can be low because its atoms are heavy, so these shares needn't show which atom is held most loosely.", "A separate calculation of its harmonic spectrum, by frozen waves, found no imaginary mode at its own wavevectors."]}, "run_times": {"this_property": ["Drawing of randomly displaced supercells: 4 s on 4 vCPUs (Intel Xeon).", "r²SCAN single point, 47 runs: from 20 s (90 atoms, 4 k-points) to 5.1 min (150 atoms, 2×2×2 k-mesh) on 4 vCPUs, summing to 50 min.", "r²SCAN single point, 11 runs (150 atoms): from 3 s (4 k-points) to 4 s (2×2×2 k-mesh) on one H100 GPU, summing to 34 s.", "r²SCAN single point, 16 runs: from 14 s (120 atoms, 4 k-points) to 31 s (90 atoms, 12 k-points) on 16 vCPUs, summing to 6.1 min.", "r²SCAN DFPT permittivity and Born charges with their ground state (30 atoms, 48 k-points, further k-points of its own for the field's response): 94 s on 16 vCPUs (AMD EPYC).", "phono3py and FourPhonon, phonon Boltzmann transport with three-phonon scattering and randomly sampled four-phonon processes, after a fit of force constants to given forces (30 atoms, 210 three-phonon q-points): 15 min on 16 vCPUs (AMD EPYC).", "Together these used 9.5 vCPU-hours and 34 s of an H100."]}}